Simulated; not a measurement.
{"formula": "Ce2H4S", "space_group": "R-3m", "property": "refractive index and optical absorption", "method": {"name": "r²SCAN by independent particles, moved to HSE06's gap, without excitons, local fields, phonons or spin–orbit coupling", "program": "dft", "known_error": "We have no test on magnets, and in our tests on 54 other crystals with direct gaps over 1.2 eV, it missed the refractive index measured below the gap by 3% on average."}, "notes": ["Spin–orbit coupling, which is left out, splits a partly filled f shell, and may change the gap and this spectrum markedly.", "The onsets share the error of HSE06's gap. We have no test on such magnets, and in our tests on 44 magnetic insulators of 3d metals HSE06 missed the measured gap by 0.7 eV on average.", "The remaining notes are on the crystal's structure and ground state.", "r²SCAN leaves the 4f electron of trivalent Ce at the Fermi level, which can make an insulator a metal. A partly filled 4f shell has several states in r²SCAN, and a calculation can end in one that is up to 0.1 eV per atom above the lowest.", "Beside the open 4f shell of trivalent Ce, Eu or Yb, the gap in r²SCAN usually opens at the 4f levels, and was 4 to 8 times too narrow in our tests on five oxides.", "r²SCAN can choose the wrong magnetic order, or give one to a crystal that really has none."], "caution": "Some of these results are doubtful; see the notes after them.", "structure": {"cell": {"a": 3.945, "c": 21.791}, "sites": [["Ce", "6c", 0, 0, 0.2453], ["H", "6c", 0, 0, 0.1358], ["H", "6c", 0, 0, 0.4317], ["S", "3a", 0, 0, 0]], "relaxed_in": "r²SCAN", "starting_structure": "a calculated one, made by putting other elements into a structure from the Materials Project or the Crystallography Open Database and relaxing it with the learned potential PET-OMat"}, "values": {"refractive_index_at_long_wavelengths": 2.35, "electronic_permittivity": 5.53, "refractive_index_at_589_nm": 2.49, "refractive_index_at_589_nm_by_polarisation": {"across c": 2.5, "along c": 2.46}, "birefringence_at_long_wavelengths": 0.055, "birefringence_at_589_nm": 0.071, "abbe_number": null, "onset_of_direct_absorption_at_1_per_μm_eV": 2.7, "onset_above_band_gap_eV": 0.02, "onset_of_direct_absorption_at_10_per_μm_eV": 2.78, "direct_absorption_at_589_nm_per_μm": 0, "efficiency_of_an_ideal_solar_cell_0.5_μm_thick_by_direct_absorption_percent": 8.8}, "ground_state": {"method": "r²SCAN", "program": "dft", "energy_above_hull_meV_per_atom": 0, "magnetic_order": "ferromagnetic", "kind_of_order_is_decided_in_this_method": false}, "notes_on_the_results": {"notes": ["Every transition is moved up by 2.14 eV, which makes the least direct gap 2.68 eV, as in HSE06. That is also its band gap. The spectrum's run in the DFT code moved the transitions up by 2.09 eV, and our own script moved them from there to HSE06's direct gap, keeping their dipoles and finding the change in ε₁ by the Kramers–Kronig relation.", "The transition across r²SCAN's least direct gap, at Γ, is weak: its Kane energy 2|p|²/m is 0.09 eV, as a mean over polarisations (0.14 across c and 0.00 along c). The first transition at that point whose mean Kane energy is 1 eV or more lies 2.14 eV higher.", "Some polarisation reaches 1 per μm at 2.68 eV, and at 2.79 eV all of them do, a spread of 0.11 eV. By axis, it is first reached at 2.69 eV across c and 2.74 eV along c.", "Up to 10 eV, the mean ε₂, smoothed by 0.1 eV, has peaks of 2.8 at 2.9 eV, 8.3 at 6.5 eV and 9.2 at 9.1 eV.", "The mean index rises by 0.2002 from 656 to 486 nm, for an Abbe number of 7.4, which doesn't count, since the crystal absorbs at or near those wavelengths.", "The mean indices, the absorption, its onsets and the efficiency are from n and k averaged over the three principal polarisations, whose permittivities are the eigenvalues of the complex tensor. The electronic permittivity is the mean of those eigenvalues in the static limit, and so needn't be the mean index squared. At 589 nm the three polarisations have indices of 2.44, 2.51 and 2.51. The calculated state has less symmetry than the space group, so the principal polarisations aren't those that the space group singles out, and this spectrum is that of one domain. A figure across c is from ε averaged over that plane.", "Sunlight (AM1.5G) offers 4.2 mA/cm² above the band gap of 2.68 eV, of which a film 500 nm thick on a mirror, with no reflection at its front, absorbs 4.0. With only the radiative loss of a perfect absorber with that gap, a film's efficiency would be 8.8%. That is as uncertain as the absorption near the edge.", "The shift exceeds the gap that it corrects, so the strength of the absorption near the edge is uncertain. Where that absorption is strong, the index is uncertain too, even at long wavelengths. In a magnet one shift for all transitions is crude, and those within an ion's own shell, which colour many such crystals, are missing. Its magnetic order, with its orbitals, has less symmetry than the given structure, and so adds to any difference between polarisations. Domains, or warmth, would average that part out. r²SCAN misplaces the f levels of Ce, so the transitions from or to them are unreliable.", "The order of its orbitals, or a slight distortion, splits polarisations that the given structure makes alike, so the spread of the onsets is unsure, and the birefringence may owe something to that order.", "The remaining notes are on the crystal's structure and ground state.", "The magnetic order is undecided, since an order that lay near or below parallel spins in rougher runs has no final run on this structure.", "A distortion to a lower symmetry strains the crystal by up to 0.7% and shifts atoms by up to 0.02 Å, which is averaged out in the structure that is given."]}, "run_times": {"this_property": ["HSE06 single point with band energies, 2 runs (7 atoms, 81 k-points, bands at 9 k-points, spin-polarised): 2.9 to 3.6 min each on 16 vCPUs (Intel Xeon).", "PBEsol+U single point (7 atoms, 30 k-points, spin-polarised): 41 s on 4 vCPUs (Intel Xeon).", "PBEsol+U single point (7 atoms, 30 k-points, spin-polarised): 5 s on 16 vCPUs (Intel Xeon).", "PBEsol+U search for the lowest filling of the orbitals (7 atoms, 30 k-points, spin-polarised, light settings): 13 s on 4 vCPUs (Intel Xeon).", "r²SCAN single point with independent-particle optics, 2 runs (7 atoms, 400 k-points, spin-polarised): 2.9 min (1 k-point for the optics, 34 empty bands) and 33 min (46 empty bands, k·p interpolation between the k-points) on 4 vCPUs (Intel Xeon).", "Together these used 4.2 vCPU-hours.", "Of these, the runs added for an absorption spectrum (methods run: r²SCAN) used 2.4 vCPU-hours.", "A calculation may also rest on runs that weren't added for it."]}}